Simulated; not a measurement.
{"formula": "ZnGeSb2", "space_group": "I-42d", "property": "infrared spectrum", "method": {"name": "r²SCAN+rVV10, from the harmonic vibrations at Γ and the Born charges, with the response to a field in r²SCAN", "program": "dft", "known_error": "In our tests of r²SCAN on 200 measured infrared and Raman lines of 41 crystals, half of the frequencies were within 1.6% and nine in ten within 7%, soft ones worst, but no intensity was compared with a measurement."}, "notes": ["By symmetry, the optical modes are A1 + 3B1, seen in Raman spectra alone; 3B2 + 6E, seen in both Raman and infrared spectra; and 2A2, seen in neither.", "Only a few kinds of bond are examined in naming a mode's motion, so it may also stretch others.", "The lines are at their harmonic, transverse frequencies. Stability away from Γ wasn't calculated. Intensities are areas, averaged over directions and for a mole of the formula as it's written. A relative one has the largest as 100, and is null where symmetry forbids the line. Brackets give the direction of the field that is absorbed. Only the main shares of the kinetic energy are given.", "The remaining notes are on the crystal's structure and ground state.", "With spin–orbit coupling a gap in r²SCAN+rVV10 is usually too narrow, so it needn't be nearer the real one than the gap without."], "caution": "Some of these results are doubtful; see the notes after them.", "structure": {"cell": {"a": 6.089, "c": 12.104}, "sites": [["Zn", "4a", 0, 0, 0], ["Ge", "4b", 0, 0, 0.5], ["Sb", "8d", 0.2455, 0.25, 0.125]], "relaxed_in": "r²SCAN+rVV10", "starting_structure": "a calculated one, made by putting other elements into a structure from the Materials Project or the Crystallography Open Database and relaxing it with the learned potential PET-OMat"}, "values": {"infrared_active_lines": 9, "strongest_line_cm-1": null}, "ground_state": {"method": "r²SCAN+rVV10", "program": "dft", "energy_above_hull_meV_per_atom": 15, "magnetic_order": "none"}, "notes_on_the_results": {"notes": ["In r²SCAN+rVV10 the least direct gap is only 0.23 eV, under our limit of 0.3 eV, below which the response to a field may not be converged. So the spectrum's numbers are only as calculated, and none but the number of lines counts as a value.", "The Born charges, as means over directions and each element's atoms, are 1.42 for Zn, 0.92 for Ge and −1.17 for Sb. A line's dipole needn't follow from the mean Born charges, since their principal values run from −1.79 to −0.65 for Sb.", "Spin–orbit coupling closes the gap in r²SCAN+rVV10, so these values, which leave it out, may be far off.", "The remaining notes are on the crystal's structure and ground state.", "In r²SCAN+rVV10, a gap as narrow as this crystal's is often half the real one, or less."]}, "run_times": {"this_property": ["r²SCAN+rVV10 finite-difference Γ-point phonons with their ground state (8 atoms, 200 k-points): 67 s on 16 vCPUs (AMD EPYC).", "r²SCAN DFPT permittivity and Born charges with their ground state (8 atoms, 200 k-points, further k-points of its own for the field's response): 97 s on 16 vCPUs (AMD EPYC).", "Together these used 44 vCPU-minutes."]}}